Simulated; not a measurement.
{"formula": "AgCuF3", "space_group": "C2/m", "property": "Bader charges", "method": {"name": "r²SCAN+U (U = 3 eV on Cu), with Bader's analysis of the density", "program": "our DFT code", "known_error": "In our tests on over 100 crystals, our DFT code's and VASP's mean charges of an element differed by 0.01 e in the median, and by about 0.3 e at most, in perchlorates, where our DFT code's match a calculation with all the electrons."}, "notes": ["A Bader charge is not an oxidation state: in a salt it's usually smaller, and in an alloy it also counts how the atoms share the space.", "Our own script averages the atoms' charges, and gives any maximum of the density on a bond between two like atoms of a non-metal or metalloid to those atoms.", "The remaining notes are on the crystal's structure and ground state.", "In our tests on five chlorides and bromides, the gap in r²SCAN with a U was up to 1.5 eV too narrow. We have tested no fluoride, whose gap may be several eV too narrow.", "r²SCAN+U can choose the wrong magnetic order, or give one to a crystal that really has none.", "Where Cu is beyond divalent, the gap and the moments can be false: r²SCAN with a U gave both to LaCuO₃, whose films are paramagnetic metals (Wang et al., arXiv:2504.07369, 2025)."], "structure": {"cell": {"a": 10.542, "b": 3.888, "c": 6.436, "beta": 103.32}, "sites": [["Ag", "4i", 0.1157, 0, 0.4177], ["Cu", "4i", 0.3716, 0, 0.0816], ["F", "4i", 0.1453, 0, 0.9287], ["F", "4i", 0.3462, 0, 0.361], ["F", "4i", 0.41, 0, 0.8081]], "relaxed_in": "r²SCAN+U (U = 3 eV on Cu)", "starting_structure": "a calculated one from the Alexandria database"}, "values": {"mean_charges_e": {"Ag": 0.79, "Cu": 1.43, "F": -0.74}, "mean_basin_volumes_Å3": {"Ag": 18.2, "Cu": 8.9, "F": 12.3}}, "ground_state": {"method": "r²SCAN+U", "program": "our DFT code", "energy_above_hull_meV_per_atom": 15, "magnetic_order": "antiferromagnetic"}, "notes_on_the_results": {"notes": ["The remaining notes are on the crystal's structure and ground state.", "Another structure of this formula, one from the Materials Project in space group P-1, lies 15 meV per atom below the crystal."]}, "run_times": {"this_property": ["Our DFT code, r²SCAN+U single point with Bader charges (20 atoms, 150 k-points, spin-polarised): 24 s on 16 vCPUs (AMD EPYC)."]}}